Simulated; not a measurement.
{"formula": "K3YbV2O8", "space_group": "P-3m1", "property": "effective masses", "method": {"name": "r²SCAN without spin–orbit coupling or phonons, as the bare bands' conductivity masses, averaged over each edge's carriers at 300 K", "program": "The DFT code and BoltzTraP2 26.3.1"}, "notes": ["A carrier's mass is the harmonic mean over directions.", "The distance to the next band is the least at one k-point, among the states within 0.1 eV of the edge.", "A density-of-states mass is that of one band with both spins which would hold as many carriers.", "Spin–orbit coupling on its heavy atoms can change the masses markedly.", "The moments are held in their order, which a real crystal may have lost at 300 K. Another order, even of nearly the same energy, can halve or double a heavy mass.", "Values are capped at 50 mₑ. A heavier mass is only rough, and the interpolation's noise can make it far too light.", "Coordinates of k are in the reciprocal axes of the conventional cell.", "The remaining notes are on the crystal's structure and ground state.", "r²SCAN binds trivalent Yb too weakly, by about 0.6 eV for each Yb atom beyond its usual error, and divalent YbCl₂ by 0.4, in our tests against measurement. It also puts Yb's filled 4f levels too high, which narrows the gap of a compound of divalent Yb or closes it.", "Beside the open 4f shell of trivalent Ce, Eu or Yb, the gap in r²SCAN usually opens at the 4f levels, and was 4 to 8 times too narrow in our tests on five oxides.", "With spin–orbit coupling a gap in r²SCAN is usually too narrow, so it needn't be nearer the real one than the gap without.", "r²SCAN can choose the wrong magnetic order, or give one to a crystal that really has none."], "caution": "Some of these results are doubtful; see the notes after them.", "values": {"electron_mass_mₑ": 48, "electron_masses_by_direction_mₑ": {"in the ab plane": 34, "along c": "over 50"}, "electron_density_of_states_mass_mₑ": 11, "effective_density_of_conduction_states_at_300_K_per_cm3": 8.9e+20, "conduction_bottom_at": "Γ", "distance_to_the_next_conduction_band_of_its_spin_eV": 2.45, "distance_to_the_conduction_bottom_of_the_other_spin_eV": 2.45, "hole_mass_mₑ": 18, "hole_masses_by_direction_mₑ": {"in the ab plane": 12, "along c": "over 50"}, "hole_density_of_states_mass_mₑ": 14, "effective_density_of_valence_states_at_300_K_per_cm3": 1.4e+21, "valence_top_at": "M", "distance_to_the_next_valence_band_of_its_spin_eV": 0.0, "distance_to_the_valence_top_of_the_other_spin_eV": 0.38}, "structure": {"cell": {"a": 5.884, "c": 7.486}, "sites": [["K", "1a", 0, 0, 0], ["K", "2d", "1/3", "2/3", 0.3182], ["Yb", "1b", 0, 0, 0.5], ["V", "2d", "1/3", "2/3", 0.7575], ["O", "2d", "1/3", "2/3", 0.9772], ["O", "6i", 0.1741, 0.8259, 0.6755]], "relaxed_in": "r²SCAN", "starting_structure": "a calculated one from the Materials Project"}, "ground_state": {"method": "r²SCAN", "program": "dft", "energy_above_hull_meV_per_atom": 0, "magnetic_order": "ferromagnetic", "kind_of_order_is_decided_in_this_method": false}, "notes_on_the_results": {"notes": ["Electrons, whose edge lies at Γ: 34.5 mₑ in the ab plane and 240 along c, with a harmonic mean of 48.3. Their density-of-states mass, that of one band with both spins which would hold as many carriers as all their valleys do, is 10.8 mₑ. At the edge's own wavevector, the next band of its spin lies 2.45 eV higher. Among the states within 0.1 eV of the edge, that vertical distance is no smaller. The other spin's edge lies about 2.45 eV higher.", "Holes, whose edge lies at M: 12.1 mₑ in the ab plane and 170 along c, with a harmonic mean of 17.6. Their density-of-states mass, that of one band with both spins which would hold as many carriers as all their valleys do, is 14.4 mₑ. At the edge's own wavevector, the next band of its spin lies 0.13 eV lower. Among the states within 0.1 eV of the edge, that vertical distance falls to zero. The other spin's edge lies about 0.38 eV lower.", "HSE06 puts the conduction bottom near k = (0.17, 0.17, 0), so the electrons' masses may differ from these.", "The gap of these bands, 1.00 eV, is well under HSE06's, 4.81, so their edges may be other states than the real ones, or have other shapes.", "The remaining notes are on the crystal's structure and ground state.", "The magnetic order is undecided, since the runs disagree on how the lowest states rank.", "The magnetic order is in doubt, since the runs that ranked the orders may have filled the orbitals differently.", "An earlier run with moments ended about 22 meV per atom below the ground state that is given, in a state of the electrons that the final runs didn't find again. So the crystal's energy is probably too high by about that, and the differences between its magnetic orders are in doubt."], "on_the_method": {"known_error": "We have no test on magnets or on bands as narrow as its electrons' and holes', whose masses depend strongly on the functional, and whose real carriers often hop as small polarons."}}, "run_times": {"this_property": ["r²SCAN single point with band energies, 4 runs (14 atoms, 48 k-points, spin-polarised): from 20 s (bands at 38 k-points) to 36 s (bands at 320 k-points) on 16 vCPUs (AMD EPYC), summing to 1.9 min.", "r²SCAN single point with band energies (14 atoms, 48 k-points, bands at 4 k-points, spin-polarised): 31 s on 4 vCPUs (AMD EPYC).", "BoltzTraP2, band interpolation and Boltzmann transport (14 atoms, 8 bands, 210 irreducible k-points): 5 s on 4 vCPUs (AMD EPYC).", "Together these used 33 vCPU-minutes."]}}